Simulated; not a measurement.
{"material": "W(110) on TiSi(110) (FeB structure)", "family": "metal films on silicides and a germanide", "design": {"metal": "W(110)", "substrate": "TiSi(110)"}, "interface": "W(110) on TiSi(110) (FeB structure)", "metal_structure": "bcc", "model": "A clean film on a clean face, at 0 K. It is strained to a common cell with at least six of its atoms to a layer, and never to a smaller one or a multiple of that, even where the two lattices match, so it usually meets the face at many different sites. The work of adhesion is the work to part them, or twice the metal's surface energy if that is less. The contact angle follows from it by the Young–Dupré equation.", "method": "r²SCAN+rVV10 with PAW at 450 eV, in the DFT code. The learned potential PET-MAD searched for the face's reconstruction and the film's placing, and DFT relaxed the lowest that it found, with the ceramic's lower half held and the film's outer layers rigid. There is no dipole correction. Each material's crystal and surface energy, and an insulator's band edges, were calculated once beforehand, and aren't among this design's timed runs.", "check_against_measurements": {"summary": "No measurement of wetting was found for these crystals, so the values are unchecked. On insulating oxides and halides, the same method's changes were 0.73 J/m² off, against 0.84 for predicting none.", "properties": {}}, "work_of_adhesion_J_per_m2": 4.15, "work_to_part_J_per_m2": 4.15, "work_to_part_before_sides_relax_J_per_m2": 4.62, "work_to_part_by_PET_MAD_J_per_m2": 3.74, "given_back_as_sides_relax_J_per_m2": {"film": 0.21, "ceramic": 0.25}, "contact_angle_degrees": 86, "metal_surface_energy_J_per_m2": 3.91, "ceramic_surface_energy_mean_of_both_faces_J_per_m2": 2.13, "first_layer_above_highest_ceramic_atom_angstrom": 1.91, "first_layer_to_nearest_ceramic_atom": {"W–Ti": {"least_angstrom": 2.53, "mean_angstrom": 2.92, "film_atoms": 16, "film_atoms_near_the_least": 7, "near_means_within_angstrom": 0.35}, "W–Si": {"least_angstrom": 2.48, "mean_angstrom": 2.62, "film_atoms": 16, "film_atoms_near_the_least": 13, "near_means_within_angstrom": 0.35}}, "in_the_top_angstrom_of_a_cell_of_the_bare_face": "2 Ti and 2 Si", "area_angstrom2": 111.1, "film_principal_strains": [0.0185, -0.035], "angle_as_laid_between_film_shortest_in_plane_bond_and_face_shortest_repeat_degrees": 20.5, "k_mesh": [3, 2, 1], "crystals": ["TiSi is indexed in Pnma, with a = 6.490 Å, b = 3.627 Å, c = 4.982 Å, as DFT relaxed it. It started from the Materials Project's entry mp-7092, which PET-MAD relaxed first."], "structure_relaxed_by_PET_MAD": {"cell_angstrom": [[-7.435, 4.982, 0.0], [-7.435, -9.964, 0.0], [0.0, 0.0, 28.122]], "elements": ["Ti", "Ti", "Ti", "Si", "Si", "Si", "Si", "Si", "Si", "Ti", "Ti", "Ti", "Ti", "Ti", "Ti", "Si", "Si", "Si", "Si", "Si", "Si", "Ti", "Ti", "Ti", "Ti", "Ti", "Ti", "Si", "Si", "Si", "Si", "Si", "Si", "Ti", "Ti", "Ti", "Ti", "Ti", "Ti", "Si", "Si", "Si", "Si", "Si", "Si", "Ti", "Ti", "Ti", "Ti", "Ti", "Ti", "Si", "Si", "Si", "Si", "Si", "Si", "Ti", "Ti", "Ti", "Ti", "Ti", "Ti", "Si", "Si", "Si", "Si", "Si", "Si", "Ti", "Ti", "Ti", "W", "W", "W", "W", "W", "W", "W", "W", "W", "W", "W", "W", "W", "W", "W", "W", "W", "W", "W", "W", "W", "W", "W", "W", "W", "W", "W", "W", "W", "W", "W", "W", "W", "W", "W", "W", "W", "W", "W", "W", "W", "W", "W", "W", "W", "W", "W", "W", "W", "W", "W", "W", "W", "W", "W", "W", "W", "W", "W", "W", "W", "W", "W", "W"], "positions_angstrom": [[-11.619, -4.445, 5.5], [-4.183, 0.537, 5.5], [-4.183, -4.445, 5.5], [-10.778, -1.948, 5.557], [-10.778, -6.93, 5.557], [-3.343, -1.948, 5.557], [-14.07, -4.239, 5.789], [-6.635, 0.743, 5.789], [-6.635, -4.239, 5.789], [-5.826, -6.839, 6.436], [-5.826, 3.125, 6.436], [-5.826, -1.857, 6.436], [-8.749, -3.104, 6.877], [-8.749, -8.086, 6.877], [-8.749, 1.878, 6.877], [-8.023, -0.672, 7.066], [-8.023, -5.654, 7.066], [-0.588, -0.672, 7.066], [-11.188, -3.157, 7.554], [-3.753, 1.825, 7.554], [-3.753, -3.157, 7.554], [-10.446, -0.61, 7.901], [-10.446, -5.592, 7.901], [-3.01, -0.61, 7.901], [-13.323, -4.337, 8.375], [-5.887, 0.645, 8.375], [-5.887, -4.337, 8.375], [-5.128, -6.729, 8.849], [-5.128, 3.234, 8.849], [-5.128, -1.748, 8.849], [-8.335, -4.26, 9.093], [-8.335, -9.242, 9.093], [-8.335, 0.722, 9.093], [-7.588, -1.851, 9.51], [-7.588, -6.833, 9.51], [-7.588, 3.131, 9.51], [-10.439, -3.094, 10.038], [-2.991, 1.877, 10.018], [-2.987, -3.118, 10.078], [-9.68, -0.684, 10.49], [-9.729, -5.635, 10.398], [-2.268, -0.678, 10.454], [-12.874, -3.224, 10.702], [-5.415, 1.755, 10.686], [-5.439, -3.234, 10.689], [-4.688, -5.609, 11.17], [-12.131, -5.612, 11.219], [-4.712, -0.647, 11.18], [-7.604, -4.34, 11.537], [-7.6, -9.303, 11.53], [-7.549, 0.642, 11.465], [-6.89, -6.801, 11.895], [-6.888, 3.156, 11.868], [-6.925, -1.844, 11.865], [-10.031, -4.235, 12.407], [-2.582, 0.741, 12.39], [-9.876, 0.762, 12.491], [-9.323, -1.809, 12.914], [-9.326, -6.762, 12.628], [-1.865, -1.747, 12.886], [-12.267, -3.074, 13.298], [-4.762, 1.896, 13.243], [-4.671, -3.032, 13.216], [-11.405, -0.552, 13.695], [-11.399, -5.643, 13.856], [-4.034, -0.621, 13.775], [-7.477, -8.111, 13.962], [-7.4, 1.832, 13.828], [-7.205, -3.09, 13.982], [-6.459, -5.534, 13.893], [-13.986, -5.568, 13.866], [-6.626, -0.549, 13.82], [-11.333, -1.82, 15.827], [-15.142, 0.628, 16.07], [-14.179, -1.861, 16.042], [-13.186, -4.306, 15.913], [-17.838, 0.699, 15.837], [-16.956, -1.86, 15.61], [-16.072, -4.365, 15.9], [-15.176, -6.812, 15.935], [-19.738, -1.841, 15.925], [-18.854, -4.315, 15.919], [-17.922, -6.853, 15.803], [-16.955, -9.302, 15.258], [-21.562, -4.277, 16.023], [-20.653, -6.857, 15.916], [-12.343, 0.656, 15.855], [-15.96, 3.193, 15.811], [-10.426, -0.581, 18.056], [-14.165, 1.894, 18.174], [-13.21, -0.595, 18.175], [-12.282, -3.087, 18.131], [-16.968, 1.911, 18.131], [-16.06, -0.615, 18.175], [-15.115, -3.097, 18.136], [-14.177, -5.575, 18.158], [-18.795, -0.591, 18.106], [-17.881, -3.07, 18.125], [-16.971, -5.578, 18.134], [-16.067, -8.085, 18.1], [-20.683, -3.071, 18.178], [-19.727, -5.578, 18.164], [-18.799, -8.077, 18.099], [-22.544, -5.582, 18.147], [-11.382, -1.841, 20.386], [-15.1, 0.65, 20.386], [-14.17, -1.841, 20.386], [-13.241, -4.332, 20.386], [-17.888, 0.65, 20.386], [-16.959, -1.841, 20.386], [-16.029, -4.332, 20.386], [-15.1, -6.822, 20.386], [-19.747, -1.841, 20.386], [-18.817, -4.332, 20.386], [-17.888, -6.822, 20.386], [-16.959, -9.313, 20.386], [-21.606, -4.332, 20.386], [-20.676, -6.822, 20.386], [-12.312, 0.65, 20.386], [-16.029, 3.141, 20.386], [-10.453, -0.595, 22.622], [-14.17, 1.896, 22.622], [-13.241, -0.595, 22.622], [-12.312, -3.086, 22.622], [-16.958, 1.896, 22.622], [-16.029, -0.595, 22.622], [-15.1, -3.086, 22.622], [-14.17, -5.577, 22.622], [-18.817, -0.595, 22.622], [-17.888, -3.086, 22.622], [-16.958, -5.577, 22.622], [-16.029, -8.068, 22.622], [-20.676, -3.086, 22.622], [-19.747, -5.577, 22.622], [-18.817, -8.068, 22.622], [-22.535, -5.577, 22.622]]}, "structure_relaxed_by_DFT": {"cell_angstrom": [[-7.435, 4.982, 0.0], [-7.435, -9.964, 0.0], [0.0, 0.0, 28.122]], "elements": ["Ti", "Ti", "Ti", "Si", "Si", "Si", "Si", "Si", "Si", "Ti", "Ti", "Ti", "Ti", "Ti", "Ti", "Si", "Si", "Si", "Si", "Si", "Si", "Ti", "Ti", "Ti", "Ti", "Ti", "Ti", "Si", "Si", "Si", "Si", "Si", "Si", "Ti", "Ti", "Ti", "Ti", "Ti", "Ti", "Si", "Si", "Si", "Si", "Si", "Si", "Ti", "Ti", "Ti", "Ti", "Ti", "Ti", "Si", "Si", "Si", "Si", "Si", "Si", "Ti", "Ti", "Ti", "Ti", "Ti", "Ti", "Si", "Si", "Si", "Si", "Si", "Si", "Ti", "Ti", "Ti", "W", "W", "W", "W", "W", "W", "W", "W", "W", "W", "W", "W", "W", "W", "W", "W", "W", "W", "W", "W", "W", "W", "W", "W", "W", "W", "W", "W", "W", "W", "W", "W", "W", "W", "W", "W", "W", "W", "W", "W", "W", "W", "W", "W", "W", "W", "W", "W", "W", "W", "W", "W", "W", "W", "W", "W", "W", "W", "W", "W", "W", "W", "W", "W"], "positions_angstrom": [[-11.619, -4.445, 5.5], [-4.183, 0.537, 5.5], [-4.183, -4.445, 5.5], [-10.778, -1.948, 5.557], [-10.778, -6.93, 5.557], [-3.343, -1.948, 5.557], [-14.07, -4.239, 5.789], [-6.635, 0.743, 5.789], [-6.635, -4.239, 5.789], [-5.826, -6.839, 6.436], [-5.826, 3.125, 6.436], [-5.826, -1.857, 6.436], [-8.749, -3.104, 6.877], [-8.749, -8.086, 6.877], [-8.749, 1.878, 6.877], [-8.023, -0.672, 7.066], [-8.023, -5.654, 7.066], [-0.588, -0.672, 7.066], [-11.188, -3.157, 7.554], [-3.753, 1.825, 7.554], [-3.753, -3.157, 7.554], [-10.446, -0.61, 7.901], [-10.446, -5.592, 7.901], [-3.01, -0.61, 7.901], [-13.323, -4.337, 8.375], [-5.887, 0.645, 8.375], [-5.887, -4.337, 8.375], [-5.128, -6.729, 8.849], [-5.128, 3.234, 8.849], [-5.128, -1.748, 8.849], [-8.335, -4.26, 9.093], [-8.335, -9.242, 9.093], [-8.335, 0.722, 9.093], [-7.588, -1.851, 9.51], [-7.588, -6.833, 9.51], [-7.588, 3.131, 9.51], [-10.448, -3.099, 10.037], [-2.996, 1.889, 9.999], [-2.988, -3.113, 10.053], [-9.686, -0.683, 10.47], [-9.716, -5.64, 10.41], [-2.28, -0.669, 10.422], [-12.899, -3.23, 10.705], [-5.418, 1.754, 10.686], [-5.439, -3.249, 10.687], [-4.706, -5.627, 11.176], [-12.139, -5.615, 11.208], [-4.732, -0.652, 11.18], [-7.614, -4.342, 11.538], [-7.643, -9.304, 11.551], [-7.556, 0.633, 11.466], [-6.908, -6.803, 11.904], [-6.884, 3.143, 11.863], [-6.918, -1.861, 11.856], [-10.049, -4.253, 12.424], [-2.641, 0.749, 12.363], [-9.851, 0.768, 12.488], [-9.311, -1.83, 12.86], [-9.346, -6.772, 12.638], [-1.897, -1.717, 12.768], [-12.266, -3.067, 13.281], [-4.826, 1.879, 13.258], [-4.664, -3.048, 13.192], [-11.335, -0.548, 13.706], [-11.416, -5.67, 13.84], [-4.072, -0.633, 13.749], [-7.467, -8.098, 13.95], [-7.514, 1.82, 13.811], [-7.167, -3.084, 13.956], [-6.379, -5.52, 13.878], [-14.016, -5.566, 13.851], [-6.685, -0.545, 13.802], [-11.363, -1.829, 15.834], [-15.144, 0.632, 16.022], [-14.186, -1.845, 16.023], [-13.192, -4.288, 15.889], [-17.864, 0.698, 15.824], [-16.959, -1.839, 15.628], [-16.054, -4.349, 15.896], [-15.155, -6.79, 15.92], [-19.75, -1.822, 15.932], [-18.837, -4.299, 15.896], [-17.899, -6.815, 15.803], [-16.961, -9.322, 15.593], [-21.565, -4.256, 15.987], [-20.655, -6.829, 15.9], [-12.339, 0.668, 15.851], [-15.972, 3.166, 15.815], [-10.431, -0.569, 18.038], [-14.166, 1.911, 18.137], [-13.216, -0.578, 18.146], [-12.294, -3.075, 18.121], [-16.97, 1.921, 18.103], [-16.057, -0.598, 18.139], [-15.118, -3.082, 18.117], [-14.174, -5.557, 18.136], [-18.796, -0.572, 18.086], [-17.887, -3.057, 18.103], [-16.972, -5.56, 18.106], [-16.056, -8.056, 18.087], [-20.678, -3.06, 18.15], [-19.73, -5.56, 18.128], [-18.803, -8.061, 18.078], [-22.547, -5.565, 18.108], [-11.382, -1.825, 20.362], [-15.1, 0.666, 20.362], [-14.17, -1.825, 20.362], [-13.241, -4.316, 20.362], [-17.888, 0.666, 20.362], [-16.958, -1.825, 20.362], [-16.029, -4.316, 20.362], [-15.1, -6.806, 20.362], [-19.747, -1.825, 20.362], [-18.817, -4.316, 20.362], [-17.888, -6.806, 20.362], [-16.958, -9.297, 20.362], [-21.605, -4.316, 20.362], [-20.676, -6.806, 20.362], [-12.311, 0.666, 20.362], [-16.029, 3.157, 20.362], [-10.452, -0.579, 22.598], [-14.17, 1.912, 22.598], [-13.241, -0.579, 22.598], [-12.311, -3.07, 22.598], [-16.958, 1.912, 22.598], [-16.029, -0.579, 22.598], [-15.1, -3.07, 22.598], [-14.17, -5.561, 22.598], [-18.817, -0.579, 22.598], [-17.888, -3.07, 22.598], [-16.958, -5.561, 22.598], [-16.029, -8.052, 22.598], [-20.676, -3.07, 22.598], [-19.747, -5.561, 22.598], [-18.817, -8.052, 22.598], [-22.535, -5.561, 22.598]]}, "run_times": ["search of a film's placings with PET-MAD (136 atoms): 79 s on 16 vCPUs (AMD EPYC).", "r²SCAN+rVV10 relaxation of a slab, 5 runs (64 to 136 atoms): 71 to 514 s each on 16 vCPUs (AMD EPYC)."]}